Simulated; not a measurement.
{"formula": "CaGeO3", "space_group": "I4_1/a", "property": "effective masses", "method": {"name": "r²SCAN without spin–orbit coupling or phonons, as the bare bands' conductivity masses, averaged over each edge's carriers at 300 K", "program": "The DFT code and BoltzTraP2 26.3.1", "known_error": "We have no test on bands as narrow as its holes', whose masses depend strongly on the functional, and whose real carriers often hop as small polarons, while in our tests the electrons' masses of 12 semiconductors were 8% off HSE06's."}, "notes": ["A carrier's mass is the harmonic mean over directions.", "The distance to the next band is the least at one k-point, among the states within 0.1 eV of the edge.", "Coordinates of k are in the reciprocal axes of the conventional cell.", "The remaining notes are on the crystal's structure and ground state.", "The measured crystal that matches it was made under high pressure, and may be only metastable at normal pressure.", "The gap in r²SCAN is typically 20 to 30% too narrow, by our tests."], "values": {"electron_mass_mₑ": 0.43, "electron_masses_by_direction_mₑ": {"in the ab plane": 0.43, "along c": 0.44}, "electron_density_of_states_mass_mₑ": 0.42, "effective_density_of_conduction_states_at_300_K_per_cm3": 6.8e+18, "conduction_bottom_at": "Γ", "distance_to_the_next_conduction_band_eV": 1.55, "hole_mass_mₑ": 7.8, "hole_masses_by_direction_mₑ": {"in the ab plane": 6.2, "along c": 16}, "hole_density_of_states_mass_mₑ": 8.4, "effective_density_of_valence_states_at_300_K_per_cm3": 6.1e+20, "valence_top_at": "zone-boundary point k = (1, 0, 0)", "distance_to_the_next_valence_band_eV": 0.0}, "structure": {"origin_choice": 2, "cell": {"a": 12.519, "c": 12.363}, "sites": [["Ca", "8c", 0, 0, 0], ["Ca", "8e", 0, 0.25, 0.373], ["Ca", "16f", 0.1244, 0.0034, 0.2473], ["Ge", "4a", 0, 0.25, 0.125], ["Ge", "4b", 0, 0.25, 0.625], ["Ge", "8d", 0, 0, 0.5], ["Ge", "16f", 0.1266, 0.0148, 0.7429], ["O", "16f", 0.0305, 0.0666, 0.8292], ["O", "16f", 0.0406, 0.1468, 0.5346], ["O", "16f", 0.0423, 0.4569, 0.3606], ["O", "16f", 0.0677, 0.3332, 0.0331], ["O", "16f", 0.1391, 0.4739, 0.5563], ["O", "16f", 0.1717, 0.0384, 0.0503]], "relaxed_in": "r²SCAN", "starting_structure": "a measured one from the Crystallography Open Database"}, "ground_state": {"method": "r²SCAN", "program": "dft", "energy_above_hull_meV_per_atom": 0, "magnetic_order": "none"}, "notes_on_the_results": {"notes": ["Two bands meet at the valence top."]}, "run_times": {"this_property": ["r²SCAN single point with band energies, 6 runs (80 atoms, 16 k-points): from 33 s (bands at 14 k-points) to 11 min (bands at 320 k-points) on 16 vCPUs (AMD EPYC), summing to 24 min.", "BoltzTraP2, band interpolation and Boltzmann transport (80 atoms, 17 bands, 281 irreducible k-points): 7 s on 4 vCPUs (AMD EPYC).", "Together these used 6.5 vCPU-hours."]}}